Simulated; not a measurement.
{"formula": "C12H10I3N2Sb", "space_group": "P-1", "property": "effective masses", "method": {"name": "r²SCAN+rVV10 without spin–orbit coupling or phonons, as the bare bands' conductivity masses, averaged over each edge's carriers at 300 K", "program": "The DFT code and BoltzTraP2 26.3.1"}, "notes": ["A carrier's mass is the harmonic mean over directions.", "The distance to the next band is the least at one k-point, among the states within 0.1 eV of the edge.", "Spin–orbit coupling on its heavy atoms can change the masses markedly.", "Coordinates of k are in the reciprocal axes of the conventional cell.", "The remaining notes are on the crystal's structure and ground state.", "The gap in r²SCAN+rVV10 is typically 20 to 30% too narrow, by our tests.", "With spin–orbit coupling a gap in r²SCAN+rVV10 is usually too narrow, so it needn't be nearer the real one than the gap without."], "caution": "Some of these results are doubtful; see the notes after them.", "values": {"electron_mass_mₑ": 4.9, "electron_masses_by_direction_mₑ": {"at 11° from the normal to the ac plane": 3.3, "at 21° from [101]": 3.7, "at 10° from [10−1]": 20}, "electron_density_of_states_mass_mₑ": 6.6, "effective_density_of_conduction_states_at_300_K_per_cm3": 4.2e+20, "conduction_bottom_at": "near k = (0.18, 0.08, −0.15)", "distance_to_the_next_conduction_band_eV": 0.01, "hole_mass_mₑ": 5.9, "hole_masses_by_direction_mₑ": {"at 15° from the normal to the ab plane": 3.7, "at 18° from [1−10]": 5.9, "at 24° from [110]": 13}, "hole_density_of_states_mass_mₑ": 5.7, "effective_density_of_valence_states_at_300_K_per_cm3": 3.4e+20, "valence_top_at": "near k = (−0.33, 0.42, 0.33)", "distance_to_the_next_valence_band_eV": 0.21}, "structure": {"cell": {"a": 8.898, "b": 9.587, "c": 10.65, "alpha": 67.35, "beta": 85.68, "gamma": 78.68}, "sites": [["N", "2i", 0.1113, 0.0924, 0.2318], ["N", "2i", 0.2176, 0.2657, 0.778], ["H", "2i", 0.0737, 0.7618, 0.7296], ["H", "2i", 0.0804, 0.4257, 0.2733], ["H", "2i", 0.0655, 0.3234, 0.914], ["H", "2i", 0.2092, 0.5112, 0.9351], ["H", "2i", 0.3094, 0.9591, 0.1961], ["H", "2i", 0.3197, 0.4918, 0.2762], ["H", "2i", 0.3818, 0.2227, 0.6434], ["H", "2i", 0.413, 0.659, 0.8565], ["H", "2i", 0.4782, 0.1379, 0.1881], ["H", "2i", 0.4599, 0.5995, 0.3449], ["C", "2i", 0.0485, 0.2216, 0.2508], ["C", "2i", 0.1349, 0.3263, 0.2511], ["C", "2i", 0.1713, 0.3448, 0.8581], ["C", "2i", 0.2518, 0.449, 0.8697], ["C", "2i", 0.2631, 0.0656, 0.2098], ["C", "2i", 0.293, 0.3007, 0.228], ["C", "2i", 0.3484, 0.2876, 0.7081], ["C", "2i", 0.3565, 0.1666, 0.2051], ["C", "2i", 0.3814, 0.4095, 0.2346], ["C", "2i", 0.3886, 0.4728, 0.7974], ["C", "2i", 0.4364, 0.3878, 0.7154], ["C", "2i", 0.4731, 0.5829, 0.8079], ["Sb", "2i", 0.0421, 0.0901, 0.7685], ["I", "2i", 0.1428, 0.6692, 0.4487], ["I", "2i", 0.2176, 0.8168, 0.0159], ["I", "2i", 0.2532, -0.0014, 0.591]], "relaxed_in": "r²SCAN+rVV10", "starting_structure": "a measured one from the Crystallography Open Database"}, "ground_state": {"method": "r²SCAN+rVV10", "program": "dft", "energy_above_hull_meV_per_atom": 219, "magnetic_order": "none"}, "notes_on_the_results": {"notes": ["The remaining notes are on the crystal's structure and ground state.", "The ground state's band edges weren't searched for again with spin–orbit coupling, so its gap with that may be too wide."], "on_the_method": {"known_error": "We have no test on bands as narrow as its electrons' and holes', whose masses depend strongly on the functional, and whose real carriers often hop as small polarons."}}, "run_times": {"this_property": ["r²SCAN+rVV10 single point with band energies, 6 runs (56 atoms, 12 k-points): from 11 s (bands at 2 k-points) to 1.7 min (bands at 320 k-points) on 16 vCPUs (AMD EPYC), summing to 6.3 min.", "BoltzTraP2, band interpolation and Boltzmann transport (56 atoms, 4 bands, 430 irreducible k-points): 4 s on 4 vCPUs (AMD EPYC).", "Together these used 1.7 vCPU-hours."]}}